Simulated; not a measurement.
{"film": "amorphous In–Ga–Zn oxide (In:Ga:Zn = 3:1:1)", "defect": "one added O", "series": "Added O atoms in amorphous In–Ga–Zn oxide (In:Ga:Zn = 3:1:1), from site to site", "method": "Plane-wave PAW DFT in our DFT code, at the one k-point (¼, ¼, ¼) and at the film's own fixed lattice. r²SCAN found the structures, with the middle of a smooth cutoff at 330 eV in the searches and then at 540 eV. HSE06, DD-PBE0 and HISS are single points at those structures, at 510 eV. DD-PBE0 has 1/ε∞ = 0.26 of exact exchange, by the film's calculated ε∞, and HISS is a double range-separated hybrid. An even number of electrons was relaxed without spin, and then tested for a lower magnetic state in r²SCAN, but in the hybrids only at a peroxide's saddles with a narrow gap. \"HSE06, relaxed\" is no single point, but has each structure converged again in HSE06. At each charge DFT relaxed starting structures about the site. Where a first round of those gave a form of the wanted sort, with an even number of electrons, a learned potential proposed more. The lowest form of that sort was taken, which needn't be the lowest in the cell. Where hops were searched, it then settled, step by step, into any lower minimum that it reaches with its charge kept, either over less than 0.2 eV or, if that minimum is no hop away, by a way no higher than its lowest hop. The film wasn't annealed about it. At −2 the added O is an oxide ion like the rest, and is taken to be the one that is left over when all O are matched to the perfect film's sites by the least movement. At 0 two O are bonded, as a peroxide. The first starts lay within about 3.5 Å of the chosen O, and were followed wherever they relaxed to. The charge −1, which has one hole within 4.2 Å of the added O, was searched from their forms. A single hole counts as trapped if two atoms have at least 0.45 of its spin in r²SCAN, by Hirshfeld's moments. r²SCAN tends to spread a hole, and to distort the film too little about it. It may find none where a hybrid would, and the hybrids' single points may bind one too weakly. That, or a missed form, would make the correlation energy U too low. So a hole was also relaxed in HSE06 directly, with the metals pushed back from one O near the defect, and the spin set there. It began from r²SCAN's lowest minimum, or from the form with no hole, and r²SCAN's starts may include its result. In \"HSE06, relaxed\", levels and comparisons between sites take the lower of the two forms, unless that hole went over 4.2 Å away. Where it's over 0.1 eV the lower, those comparisons leave out the other methods' values that involve this charge, as a film's means always do. They leave out those values in every method where HSE06's hole didn't stay at the defect, and r²SCAN's lies over 0.2 eV above one that spread or went elsewhere. A formation energy has the Fermi level at the same method's conduction edge, counts O from ½O₂ at rest, and has Kumagai and Oba's correction for a charge's images. A level (q/q′) is the Fermi level at which those charges' lowest forms tie. Unless they say otherwise, levels are counted from the same method's conduction edge in the perfect cell, with its atoms at rest, so a positive one is in the band. The valence edge is that cell's highest filled level, and a level under it means that the holes would rather be in the band. Two charges' forms may lie at different places, and what is calculated from both then includes the energy of that move. The edges are from a 2×2×2 mesh through Γ. Electrons that spread over more than a quarter of the atoms are the band's, and give no value. Atoms' charges and spins, lengths and harmonic wavenumbers are r²SCAN's, the last with all but the defect's own atoms held. A free energy adds the ideal gases, those atoms' modes and an O₂'s spin states, less the chosen O's three modes for each O of the film that those atoms include or replace, and no other change in the film's vibrations or edges. To see whether the glass itself had relaxed, each of r²SCAN's forms was undone and relaxed, which can miss a gain. A form one hop away wasn't, and may include one. It's the end of a hop that was recorded, and others may end lower. In, Ga and Zn count as bonded to O, F or N within 2.65, 2.35 and 2.5 Å, and to Cl within 0.35 more. Two anions are bonded within 2.1 Å, or 2.3 with Cl. A metal's count of O leaves out an added O₂. Its bond to O is broken or made if it passes that length by 0.15 Å on both sides. Coordinates are in Å from the middle of the defect's anions, or from the O that has most of a lone hole, as are a form's distances to the chosen site and to other forms. The film's change leaves out any atom that is added or taken out, with its bonds.", "film's_making": "The film is modelled by 8 cubic, periodic and stoichiometric cells of 168 atoms, with no surface and no hydrogen of their own. A learned potential cooled each from a melt, at 10 K/ps from 1,900 to 700 K, at no pressure. r²SCAN relaxed the cells to zero pressure, though a cube keeps a shear stress of about 1 GPa, and aged them: it put a vacancy (neutral, and +2) or a proton at each O, or a hydride beside each metal atom, relaxed, undid that and relaxed again, and kept any form that was over 0.04 eV lower with no O–O or metal–metal bond. A wider search can still find lower ones. A sputtered or ALD film isn't made so, and its structure may differ.", "known_errors": "At 30 sites of ten such defects in three compositions, r²SCAN's search was repeated with up to twice the starts and other random shakes. Of their 55 forms, 51 kept their energy within 0.05 eV. The other four differed by 0.3 to 0.5 eV (20 to 35% of r²SCAN's mean gap), two each way, so a search can miss a lower form. In cells four times as large, relaxed again in r²SCAN at the lower cutoff and with no new search, 55 formation energies moved by 0.13 eV, and 39 levels by 0.12 (root mean squares; both about 9% of that gap). Those of charged added O, of two holes and of two trapped electrons moved by up to 0.5. At the same structures, 16 r²SCAN levels differed in VASP by 0.04 eV, and 47 formation energies by 0.08 (root mean squares; 3 and 6% of that gap). From each method's conduction edge, 27 two-electron levels of added O, and of N, F or Cl in an O's place, lay on average 0.60 eV higher in r²SCAN than in the RPA with G₀W₀'s edge, and 0.42 higher in HSE06 (20 and 14% of G₀W₀'s gap). DD-PBE0's and HISS's differed from the RPA's by 2 and 4% of it (root mean squares).", "lab_check": "No energy or level of this defect in an amorphous film was compared with a measurement, so those and their trends with composition are unchecked. We found no sound measured energy of a peroxide of In, Ga or Zn. In crystals, the enthalpies of making Li₂O₂, SrO₂ and BaO₂ from their metals' oxides and O₂ were compared with measured ones, at 298 K and with r²SCAN's harmonic modes. HSE06's were too high by 0.29 eV for each added O (a root mean square; 49% of their size), which misses our bar of 0.2 eV, DD-PBE0's by 49%, HISS's by 41% and r²SCAN's by 27%. HSE06's changes between metals were off by 17% of the measured changes, within our bar of 50%. HSE06's gap of amorphous InGaZnO₄ is 21% under measured ones, and DD-PBE0's and HISS's are 8 to 9% over.", "cell": {"atoms": "In42 Ga14 Zn14 O98", "side_Å": 13.07, "film's_density_g/cm³": 6.27}, "site": "cell 5, site 126, an O that was chosen at random, apart from its cell's others", "cell's_gap_eV": {"r²SCAN": 1.24, "HSE06": 2.33, "DD-PBE0": 3.11, "HISS": 3.23, "HSE06, relaxed": 2.39}, "calculated_static_permittivity_in_the_correction": 13.9, "charges": [{"charge": "0", "starting_structures": "48", "it_is": "a peroxide ion", "bonds": ["O–O at 1.460 Å"], "its_anions": [{"atom": "O", "its_metals_(and_how_many_O_each_has)": "Ga at 2.08 Å (5 O), In at 2.11 Å (6 O)", "Bader_charge_e": -0.68}, {"atom": "O", "its_metals_(and_how_many_O_each_has)": "In at 2.18 Å (6 O), In at 2.24 Å (6 O), In at 2.43 Å (5 O)", "Bader_charge_e": -0.71}], "from_the_chosen_site_Å": 3.07, "film's_change": {"furthest_move": "O by 0.75 Å", "move_over_0.5_Å": "1 O", "bonds_broken": "2 In–O", "bonds_made": "1 Zn–O"}, "atoms_within_3.5_Å_xyz": "O 0.55 0.43 -0.22; O -0.55 -0.43 0.22; In -0.12 1.97 -1.50; Ga 1.99 -0.46 -1.42; In -1.36 -1.38 -1.57; In 0.54 -2.19 1.07; In -1.30 -0.10 2.50; O 0.63 -0.80 2.64; O 2.38 -1.57 0.03; O 0.75 -1.48 -2.41; O 2.16 1.46 -1.69; O -1.17 0.47 -2.85; O -0.32 -3.10 -0.63; O -3.07 -0.19 -0.86; O -2.03 1.71 1.90; O -1.72 -2.09 1.95", "its_own_atoms'_wavenumbers_cm⁻¹": [924, 504, 458, 369, 299, 276], "formation_energy_eV": {"r²SCAN": 0.85, "HSE06": 1.09, "DD-PBE0": 1.09, "HISS": 1.12, "HSE06, relaxed": 1.07}, "to_add_for_a_free_energy_eV": {"against": "0.2 bar of O₂"}}, {"charge": "−1", "starting_structures": "10, of which 7 spread the hole over many atoms and 1 trapped their charge on other atoms", "its_anions": [{"atom": "O", "its_metals_(and_how_many_O_each_has)": "Ga at 1.93 Å (5 O), In at 2.06 Å (5 O), In at 2.18 Å (6 O)", "Bader_charge_e": -1.16, "spin": 0.25}], "atoms_with_at_least_0.1_of_the_hole's_spin": [{"atom": "O", "its_metals_(and_how_many_O_each_has)": "Ga at 1.89 Å (4 O), In at 2.15 Å (6 O)", "Bader_charge_e": -0.94, "spin": 0.59, "is_the_defect's_own_atom": false}, {"atom": "O", "its_metals_(and_how_many_O_each_has)": "Ga at 1.93 Å (5 O), In at 2.06 Å (5 O), In at 2.18 Å (6 O)", "Bader_charge_e": -1.16, "spin": 0.25, "from_the_first_Å": 2.31, "is_the_defect's_own_atom": true}, {"atom": "O", "its_metals_(and_how_many_O_each_has)": "Ga at 1.83 Å (5 O), In at 2.10 Å (5 O), In at 2.11 Å (6 O)", "Bader_charge_e": -1.25, "spin": 0.1, "from_the_first_Å": 2.46, "is_the_defect's_own_atom": false}], "from_the_chosen_site_Å": 7.24, "film's_change": {"furthest_move": "Ga by 0.76 Å", "move_over_0.5_Å": "1 Ga and 1 O", "bonds_broken": "2 Ga–O", "bonds_made": "1 Ga–O"}, "atoms_within_3.5_Å_xyz": "O 0.00 0.00 0.00; Ga 1.89 -0.37 -0.01; In -0.68 -1.45 -1.30; In -1.68 1.39 0.07; O -2.05 -0.54 0.94; O 1.55 -1.81 -1.19; O 2.09 0.27 1.85; O 2.30 1.39 -0.82; O -0.17 2.64 1.02; O -1.24 1.98 -1.91; O -1.02 -3.19 -0.19; O -0.03 -0.93 -3.25; O -2.64 -1.02 -2.04", "formation_energy_eV": {"r²SCAN": 0.21, "HSE06": 0.4, "DD-PBE0": 0.04, "HISS": -0.18, "HSE06, relaxed": 0.35}, "of_which_the_images'_correction_in_r²SCAN_eV": 0.09, "the_hole_as_it_relaxed_in_HSE06_directly,_with_that_method's_lengths_and_spins": {"its_anions": [{"atom": "O", "its_metals_(and_how_many_O_each_has)": "Ga at 1.92 Å (5 O), In at 2.04 Å (5 O), In at 2.15 Å (6 O)", "spin": 0.19}], "atoms_with_at_least_0.1_of_the_hole's_spin": [{"atom": "O", "its_metals_(and_how_many_O_each_has)": "Ga at 1.90 Å (4 O), In at 2.16 Å (6 O)", "spin": 0.72, "is_the_defect's_own_atom": false}, {"atom": "O", "its_metals_(and_how_many_O_each_has)": "Ga at 1.92 Å (5 O), In at 2.04 Å (5 O), In at 2.15 Å (6 O)", "spin": 0.19, "from_the_first_Å": 2.3, "is_the_defect's_own_atom": true}], "from_the_chosen_site_Å": 7.19, "from_the_other_charges'_forms_Å": {"0": 6.0, "−2": 0.1}, "film's_change": {"furthest_move": "Ga by 0.84 Å", "move_over_0.5_Å": "1 Ga and 1 O", "bonds_broken": "1 In–O and 2 Ga–O", "bonds_made": "1 Ga–O"}, "formation_energy_eV": {"HSE06, relaxed": 0.35}}}, {"charge": "−2", "starting_structures": "39", "it_is": "an oxide ion", "its_anions": [{"atom": "O", "its_metals_(and_how_many_O_each_has)": "Ga at 1.88 Å (5 O), In at 2.04 Å (5 O), In at 2.14 Å (6 O)", "Bader_charge_e": -1.3}], "from_the_chosen_site_Å": 7.2, "film's_change": {"furthest_move": "O by 1.24 Å", "move_over_0.5_Å": "2 O and 1 Ga", "bonds_broken": "1 In–O and 2 Ga–O", "bonds_made": "2 Ga–O and 1 Zn–O"}, "atoms_within_3.5_Å_xyz": "O 0.00 0.00 0.00; Ga 1.86 -0.24 -0.08; In -0.65 -1.37 -1.37; In -1.65 1.36 0.06; O 1.59 -1.73 -1.25; O -2.62 -0.40 0.78; O 2.09 0.36 1.80; O -0.14 2.70 0.96; O 2.31 1.50 -0.88; O -1.24 2.06 -1.92; O -0.51 -1.97 2.57; O -1.02 -3.12 -0.26; O 0.00 -0.84 -3.31; O -2.61 -0.91 -2.09; Ga -2.22 -1.26 2.37", "its_own_atoms'_wavenumbers_cm⁻¹": [607, 553, 248], "formation_energy_eV": {"r²SCAN": -0.65, "HSE06": -0.78, "DD-PBE0": -1.49, "HISS": -1.79, "HSE06, relaxed": -0.85}, "of_which_the_images'_correction_in_r²SCAN_eV": 0.39, "to_add_for_a_free_energy_eV": {"against": "0.2 bar of O₂", "100 °C": 0.39}}], "between_the_charges'_forms_in_r²SCAN_Å": {"0 and −1": 6.1, "0 and −2": 6.0, "−1 and −2": 0.1}, "levels_from_the_conduction_edge_eV": {"(0/−2)": {"r²SCAN": -0.75, "HSE06": -0.93, "DD-PBE0": -1.29, "HISS": -1.46, "HSE06, relaxed": -0.96}, "(0/−1)": {"r²SCAN": -0.63, "HSE06": -0.69, "DD-PBE0": -1.04, "HISS": -1.31, "HSE06, relaxed": -0.72}, "(−1/−2)": {"r²SCAN": -0.87, "HSE06": -1.18, "DD-PBE0": -1.53, "HISS": -1.61, "HSE06, relaxed": -1.2}}, "those_levels_over_the_valence_edge_eV": {"(0/−2)": {"r²SCAN": 0.49, "HSE06": 1.39, "DD-PBE0": 1.83, "HISS": 1.77, "HSE06, relaxed": 1.43}, "(0/−1)": {"r²SCAN": 0.61, "HSE06": 1.64, "DD-PBE0": 2.07, "HISS": 1.93, "HSE06, relaxed": 1.67}, "(−1/−2)": {"r²SCAN": 0.38, "HSE06": 1.14, "DD-PBE0": 1.59, "HISS": 1.62, "HSE06, relaxed": 1.19}}, "correlation_energy_U,_the_second_electron's_level_less_the_first's_eV": {"r²SCAN": -0.23, "HSE06": -0.5, "DD-PBE0": -0.49, "HISS": -0.3, "HSE06, relaxed": -0.48}, "stablest_of_these_charges_at_the_conduction_edge,_before_any_hop": {"r²SCAN": "−2", "HSE06": "−2", "DD-PBE0": "−2", "HISS": "−2", "HSE06, relaxed": "−2"}, "those_methods_agree_on_it": true, "repeats": [{"method": "Exact exchange with RPA correlation in our DFT code, on r²SCAN's orbitals, with a screening cutoff of 200 eV and at the same k-point and structures. The program warns of so coarse a mesh, but in one InGaZnO₄ cell a 2×2×2 one moved a level and two barriers of vacancies or H by under 0.01 eV (about 1% of a barrier). The gap and the edge are G₀W₀'s, on r²SCAN, with a 2×2×2 mesh and a screening cutoff of 100 eV, and the images' correction is r²SCAN's.", "cell's_gap_eV": 2.71, "level_(0/−2)_from_the_conduction_edge_eV": -1.33}], "notes": ["At charge −1, r²SCAN's search also reached a form that is 0.12 eV lower, but isn't counted, as it traps its charge on other atoms."], "note_on_the_runs": "A run of rough relaxations has up to four, with the time of all and the steps of the longest.", "run_times": ["rough r²SCAN relaxations of a search, in our DFT code, 38 runs (168 to 169 atoms): 147 to 1,557 s each on 4 vCPUs (AMD EPYC, Intel Xeon).", "relaxations with a learned potential, and not DFT, 2 runs (169 atoms): 6 to 7 s each on one shared H100.", "r²SCAN relaxation and single point, in our DFT code, 5 runs (168 to 169 atoms): 273 to 479 s each on 8 vCPUs (AMD EPYC, Intel Xeon).", "single points in HSE06, DD-PBE0, HISS, with the search for lower states, in our DFT code, 4 runs (169 atoms): 40 to 121 s each on one H100.", "HSE06 relaxation and single point, in our DFT code, 5 runs (169 atoms): 25 to 108 s each on one H100.", "r²SCAN force constants by finite differences, in our DFT code, 3 runs (168 to 169 atoms): 294 to 414 s each on 8 vCPUs (AMD EPYC, Intel Xeon).", "the molecule O₂ in each method, in our DFT code (2 atoms): 46 s on one H200.", "single point with r²SCAN, then GW, in our DFT code (168 atoms): 45 s on one H100.", "single point with r²SCAN, then the RPA, in our DFT code, 2 runs (169 atoms): 97 to 99 s each on one H100.", "rough r²SCAN relaxations of a search, in our DFT code (168 atoms): 42 s on 8 vCPUs (AMD EPYC).", "single points in HSE06, DD-PBE0, HISS, with the search for lower states, in our DFT code (168 atoms): 41 s on one H200.", "HSE06 relaxation and single point, in our DFT code (168 atoms): 20 s on one H200.", "single points in r²SCAN, HSE06, DD-PBE0, HISS, with the search for lower states, in our DFT code (168 atoms): 120 s on one H200.", "single points in HSE06, with the search for lower states, in our DFT code (168 atoms): 38 s on one H200."]}